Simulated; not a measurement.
{"formula": "TlPd2Se3", "space_group": "P-3m1", "property": "quasiparticle band gap", "method": {"name": "G₀W₀ from HSE06, without phonons or spin–orbit coupling, but for the values that name the coupling", "program": "dft", "known_error": "In our tests on nine simple compounds of Tl, Pb or Bi, G₀W₀ from r²SCAN was 0.3 eV too wide on average with spin–orbit coupling, and a start from HSE06 adds about 0.25 eV."}, "notes": ["For the gap with spin–orbit coupling, each band edge is moved as the coupling moves it in r²SCAN.", "The DFT code gives the quasiparticle levels, and our own scripts extrapolate them in plane waves and k-points and interpolate them onto a denser mesh of k-points.", "Coordinates of k are in the reciprocal axes of the conventional cell."], "structure": {"cell": {"a": 7.414, "c": 5.957}, "sites": [["Tl", "2d", "1/3", "2/3", 0.3551], ["Pd", "1a", 0, 0, 0], ["Pd", "3e", 0.5, 0, 0], ["Se", "6i", 0.1694, 0.8306, 0.7853]], "relaxed_in": "r²SCAN", "starting_structure": "a calculated one from the Materials Project"}, "values": {"band_gap_eV": 0.79, "gap_type": "indirect", "valence_top_at": "near k = (0, 0, 0.33)", "conduction_bottom_at": "H", "least_direct_gap_eV": 0.88, "least_direct_gap_at": "near k = (0, 0.41, 0.09)", "numerical_error_eV": 0.06, "quasiparticle_weight_at_valence_top": 0.76, "quasiparticle_weight_at_conduction_bottom": 0.76, "gap_between_the_same_states_in_HSE06_eV": 0.6, "gap_between_the_same_states_with_bare_exchange_eV": 4.6, "band_gap_with_spin_orbit_eV": 0.72, "conduction_bottom_with_spin_orbit_at": "near k = (0, 0.41, 0.09)", "least_direct_gap_with_spin_orbit_eV": 0.82}, "ground_state": {"method": "r²SCAN", "program": "dft", "energy_above_hull_meV_per_atom": 0, "band_gap_eV": 0.22, "band_gap_with_spin_orbit_eV": 0.19, "magnetic_order": "none"}, "notes_on_the_results": {"notes": ["On 48 k-points, with the screening and the empty bands cut off at 100 eV, G₀W₀'s gap is an unconverged 0.72 eV. Extrapolating the mesh, from 18 and 48 points, changes that by +0.03 eV. Extrapolating the basis, by runs with harder PAW files and cutoffs of up to 260 eV on a coarser mesh, and by a remainder that is fitted to higher cutoffs in small cells, changes it by +0.04 eV. An edge lies between the mesh's points, where the correction is interpolated. The numerical error is about ±0.06 eV, mostly from the basis.", "With the coupling, r²SCAN's least direct gap is 0.39 eV. Its bands are taken not to be inverted, since the states on the gap's two sides don't exchange their weights on the elements."]}, "run_times": {"this_property": ["G₀W₀@HSE06 quasiparticle energies with their ground state, 3 runs (12 atoms): from 34 s (18 k-points, 741 bands, 100 eV screening cutoff) to 1.9 min (6 k-points, 1,470 bands, 165 eV screening cutoff) on 16 vCPUs (Intel Xeon), summing to 3.4 min.", "G₀W₀@HSE06 quasiparticle energies with their ground state, 2 runs (12 atoms): 45 s (48 k-points, 741 bands, 100 eV screening cutoff) and 86 s (6 k-points, 2,805 bands, 260 eV screening cutoff) on 60 vCPUs (Intel Xeon).", "G₀W₀@HSE06 quasiparticle energies with their ground state (12 atoms, 6 k-points, 741 bands, 100 eV screening cutoff): 74 s on 4 vCPUs (Intel Xeon).", "r²SCAN single point with band energies, 3 runs (12 atoms): from 10 s (80 k-points, bands at 9 k-points) to 21 s (150 k-points, bands at 10 k-points) on 4 vCPUs (Intel Xeon), summing to 51 s.", "r²SCAN+SOC single point with band energies, 2 runs (12 atoms, 80 k-points): 17 s (bands at 9 k-points) and 21 s (with a search for the band edges over many further k-points) on 16 vCPUs (Intel Xeon).", "Together these used 3.4 vCPU-hours."]}}